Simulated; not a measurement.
{"formula": "CoRhAl2", "space_group": "Fm-3m", "property": "magnetic ground state among collinear orders", "method": {"name": "r²SCAN", "program": "dft", "known_error": "On metals of V to Ni other than oxides and halides in our tests, it told rightly whether a magnet has a net moment or is an antiferromagnet in 82 of 96, made strong magnets' net moments 14% too large on average, and gave moments to 13 of 22 that have no magnetic order. Its competing phases and elements may have used any of our builds. Put on one zero, their energies agreed within 0.13 meV per atom in nine of ten, but about one magnetic run in fifty ended in another state."}, "notes": ["The moments are spins alone, and a site's is that within a sphere whose radius is about 0.4 of its atom's shortest bond.", "r²SCAN puts the magnetic metals Cr, Fe and Co too low in energy beside many of their compounds, so one that has been made can seem unstable, most of all where that element is among its competing phases.", "Plain r²SCAN's moments in the antiferromagnetic metals that we tested were about right where the measured ones are large, but 1 to 2 μB too high where those are about 2 μB or less. Plain r²SCAN also gives moments, small or large, to many metals that have no magnetic order."], "caution": "Some of these results are doubtful; see the notes after them.", "values": {"magnetic_order": "antiferromagnetic", "kind_of_order_is_decided_in_this_method": true, "net_moment_μB_per_formula_unit": 0.0, "site_moments_μB": {"Co": [0.93, -0.93]}, "list_of_orders": [{"order": "the ground state's order (spins opposed in 2/3 of the Co–Co pairs at 4.12 Å and none at 5.83 Å)", "energy_meV_per_magnetic_atom": -63}, {"order": "spins opposed in 2/3 of the Co–Co pairs at 4.12 Å and 1/3 at 5.83 Å", "energy_meV_per_magnetic_atom": -54}, {"order": "parallel spins (0.5 μB on Co)", "energy_meV_per_magnetic_atom": 0}, {"order": "no moments", "energy_meV_per_magnetic_atom": 7.1}]}, "structure": {"cell": {"a": 5.841}, "sites": [["Co", "4a", 0, 0, 0], ["Rh", "4b", 0.5, 0.5, 0.5], ["Al", "8c", 0.25, 0.25, 0.25]], "relaxed_in": "r²SCAN", "starting_structure": "a calculated one from the Alexandria database"}, "ground_state": {"method": "r²SCAN", "program": "dft", "energy_above_hull_meV_per_atom": 18}, "notes_on_the_results": {"notes": ["By their coarse meshes of k-points, the list's energies can be several meV off.", "Another structure of this formula, one from Alexandria in space group P4/mmm, lies 10 meV per atom below the crystal.", "Spins are opposed in 2/3 of the Co–Co pairs at 4.13 Å and in none at 5.84 Å. The spins form alternating (100) layers, 2.9 Å apart.", "This is the lowest state found from five collinear starts. The list's distances and energies, per Co, are from rougher runs with fewer k-points, on the structure relaxed from parallel spins. With the two compared states relaxed and with the full k-points, this state lies 67 meV per Co below parallel spins."]}}